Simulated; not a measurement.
{"formula": "MnPtTeO6", "space_group": "P-31c", "property": "refractive index and optical absorption", "method": {"name": "r²SCAN+U by independent particles, moved to HSE06's gap, without excitons, local fields, phonons or spin–orbit coupling", "program": "dft", "known_error": "We have no test on magnets, and in our tests on 54 other crystals with direct gaps over 1.2 eV, it missed the refractive index measured below the gap by 3% on average."}, "notes": ["In a magnet one shift for all transitions is crude, and those within an ion's own shell, which colour many such crystals, are missing. If p, d or f levels of Pt and Te form a band edge, spin–orbit coupling mixes them, which can brighten a weak or forbidden transition, though not one that parity forbids.", "The onsets share the error of HSE06's gap. In our tests on 44 magnetic insulators of 3d metals, HSE06 missed the measured gap, mostly an edge of absorption, by 0.7 eV on average, and was usually too wide.", "The remaining notes are on the crystal's structure and ground state.", "In our tests on oxides of divalent Mn or Ni, the gap in r²SCAN with a U was mostly too narrow, by up to 1.8 eV.", "r²SCAN+U can choose the wrong magnetic order, or give one to a crystal that really has none."], "values": {"refractive_index_at_long_wavelengths": 2.24, "electronic_permittivity": 5.01, "refractive_index_at_589_nm": 2.34, "refractive_index_at_589_nm_by_polarisation": {"across c": 2.42, "along c": 2.17}, "birefringence_at_long_wavelengths": 0.211, "birefringence_at_589_nm": 0.241, "abbe_number": 16, "onset_of_direct_absorption_at_1_per_μm_eV": 3.53, "onset_above_band_gap_eV": 0.05, "onset_of_direct_absorption_at_10_per_μm_eV": 3.63, "direct_absorption_at_589_nm_per_μm": 0, "efficiency_of_an_ideal_solar_cell_0.5_μm_thick_by_direct_absorption_percent": 1.1}, "structure": {"cell": {"a": 5.168, "c": 9.218}, "sites": [["Mn", "2b", 0, 0, 0], ["Pt", "2c", "1/3", "2/3", 0.25], ["Te", "2d", "2/3", "1/3", 0.25], ["O", "12i", 0.0093, 0.3585, 0.6353]], "relaxed_in": "r²SCAN+U (U = 1.7 eV on Mn)", "starting_structure": "a calculated one from the Alexandria database"}, "ground_state": {"method": "r²SCAN+U", "program": "dft", "energy_above_hull_meV_per_atom": 0, "magnetic_order": "antiferromagnetic"}, "notes_on_the_results": {"notes": ["Every transition is moved up by 0.99 eV, which makes the least direct gap 3.52 eV, as in HSE06. The band gap in HSE06 is 3.48 eV, and without phonons nothing is absorbed between the two.", "The transition across r²SCAN+U's least direct gap, at Γ, is forbidden or nearly so: its Kane energy 2|p|²/m is under 0.01 eV. The first transition at that point whose mean Kane energy is 1 eV or more lies 1.42 eV higher.", "The polarisations' onsets lie close together: their spread, from where one reaches 1 per μm to where all do, is 0.01 eV.", "Up to 11 eV, the mean ε₂, smoothed, has peaks of 3.9 at 4.1 eV, 3.9 at 5.2 eV and 7.7 at 7.1 eV."]}, "run_times": {"this_property": ["HSE06 single point with band energies (18 atoms, 48 k-points, bands at 4 k-points, spin-polarised): 57 s on 16 vCPUs (AMD EPYC).", "r²SCAN+U single point with independent-particle optics, 2 runs (18 atoms, 196 k-points, spin-polarised): 28 s (1 k-point for the optics, 48 empty bands) and 12 min (69 empty bands) on 16 vCPUs (AMD EPYC).", "Together these used 3.4 vCPU-hours."]}}